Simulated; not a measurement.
{"formula": "LiMnSc4S8", "space_group": "Cm", "property": "vacancy", "of": {"defect": "Li vacancy", "charge": 0}, "method": {"name": "r²SCAN supercell, relaxed in a fixed cell", "program": "dft", "known_error": "In 25 pure metals the vacancy's energy was 0.3 eV from the measured one on average and up to 1.1 eV off, and five vacancies other than O's in compounds with a gap were 0.2 to 1.1 eV too low; no alloy or metallic compound was checked, and of magnetic compounds only two oxides, whose O vacancies were 0.3 and 0.9 eV too high."}, "notes": ["It is in a ferromagnetic supercell of 84 atoms that repeats every 13.0 Å.", "In the compound the chemical potential of Li is at most its element's, and wherever it is lower, the vacancy costs less by as much.", "Only the neutral defect was calculated, though in a crystal with a gap a charged one may cost less.", "The remaining notes are on the crystal's structure and ground state.", "r²SCAN can choose the wrong magnetic order, or give one to a crystal that really has none."], "caution": "Some of these results are doubtful; see the notes after them.", "structure": {"cell": {"a": 13.045, "b": 7.47, "c": 7.347, "beta": 123.89}, "sites": [["Li", "2a", 0, 0, 0], ["Mn", "2a", 0.3627, 0, 0.6267], ["Sc", "2a", 0.3737, 0, 0.1187], ["Sc", "2a", 0.7604, 0, 0.2714], ["Sc", "4b", 0.1331, 0.2401, 0.6404], ["S", "2a", 0.1264, 0, 0.3953], ["S", "2a", 0.1409, 0, 0.8895], ["S", "2a", 0.6162, 0, 0.3829], ["S", "2a", 0.6339, 0, 0.8767], ["S", "4b", 0.3698, 0.2266, 0.859], ["S", "4b", 0.3885, 0.2238, 0.4123]], "relaxed_in": "r²SCAN", "starting_structure": "a calculated one from the Alexandria database"}, "values": {"formation_energy_with_its_atom_put_in_its_element_eV": 3.21, "the_same_with_no_atom_moved_eV": 3.37, "element_as": "bcc Li (space group Im-3m)", "change_of_net_moment_muB": -1.0}, "ground_state": {"method": "r²SCAN", "program": "dft", "energy_above_hull_meV_per_atom": 81, "magnetic_order": "ferromagnetic"}, "notes_on_the_results": {"notes": ["In the unrelaxed cell, electrons or holes crowd the bands, for which our own rough estimate has taken 0.12 eV off. Without such corrections, relaxing gains 0.28 eV.", "Relaxing moves the nearest atoms: 4 S by between 0.04 Å inwards and 0.20 Å outwards.", "The crystal's gap in r²SCAN is 0.34 eV, and the vacancy leaves no level deep in it, and no free electrons or holes.", "A learned potential (PET-OMat) gave DFT its first guess, and found no other low minimum by pushing the atoms around this vacancy. From the undistorted crystal, DFT reached the same energy.", "The remaining notes are on the crystal's structure and ground state.", "The crystal's relaxation began in space group R3m with 14 atoms in the primitive cell, and didn't keep that symmetry.", "Without a U, the gap in r²SCAN of a compound with moments on an open d shell can be several times too narrow."]}, "run_times": {"this_property": ["The learned potential PET-OMat, relaxations of a supercell with a vacancy (83 atoms, 1 defect position): 73 s on 16 vCPUs (AMD EPYC).", "r²SCAN relaxation in a fixed cell, 3 runs (6 k-points, spin-polarised): from 86 s (84 atoms, 5 steps) to 1.7 min (83 atoms, 9 steps) on 16 vCPUs (Intel Xeon), summing to 4.7 min.", "r²SCAN single point, 6 runs (spin-polarised): from 14 s (28 atoms, 18 k-points) to 82 s (83 atoms, 3×3×3 k-mesh) on 16 vCPUs, summing to 5.2 min.", "Together these used 3.0 vCPU-hours.", "Its runs, timed or not, include those on the perfect crystal, but not any shared ones behind its element's energy."]}}